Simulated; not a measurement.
{"formula": "Li2Sr2ZrS5", "space_group": "C2/m", "property": "Bader charges", "method": {"name": "r²SCAN, with Bader's analysis of the density", "program": "our DFT code", "known_error": "In our tests on over 100 crystals, our DFT code's and VASP's mean charges of an element differed by 0.01 e in the median, and by about 0.3 e at most, in perchlorates, where our DFT code's match a calculation with all the electrons."}, "notes": ["Sites are numbered by element in the order of the structure's list, and are given only where an element's atoms differ by 0.05 e or more.", "A Bader charge is not an oxidation state: in a salt it's usually smaller, and in an alloy it also counts how the atoms share the space.", "Our own script averages the atoms' charges, and gives any maximum of the density on a bond between two like atoms of a non-metal or metalloid to those atoms.", "The remaining notes are on the crystal's structure and ground state.", "The gap in r²SCAN is typically 20 to 30% too narrow, by our tests."], "values": {"mean_charges_e": {"Li": 0.88, "Sr": 1.54, "Zr": 2.23, "S": -1.42}, "charges_of_unlike_sites_e": {"S1": -1.55, "S2": -1.42, "S3": -1.35}, "mean_basin_volumes_Å3": {"Li": 3.5, "Sr": 18.7, "Zr": 12.7, "S": 31.8}}, "structure": {"cell": {"a": 13.219, "b": 3.91, "c": 9.733, "beta": 120.7}, "sites": [["Li", "4i", 0.409, 0, 0.6553], ["Sr", "4i", 0.1678, 0, 0.7313], ["Zr", "2a", 0, 0, 0], ["S", "2d", 0, 0.5, 0.5], ["S", "4i", 0.1678, 0, 0.2872], ["S", "4i", 0.3976, 0, 0.066]], "relaxed_in": "r²SCAN", "starting_structure": "a calculated one, made by putting other elements into a structure from the Materials Project or the Crystallography Open Database and relaxing it with the learned potential PET-OMat"}, "ground_state": {"method": "r²SCAN", "program": "our DFT code", "energy_above_hull_meV_per_atom": 25, "magnetic_order": "none"}, "run_times": {"this_property": ["Our DFT code, r²SCAN single point with Bader charges (10 atoms, 200 k-points): 27 s on 4 vCPUs (Intel Xeon)."]}}